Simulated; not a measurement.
{"formula": "SbSeI", "space_group": "Pnma", "property": "the gap in a hybrid that is tuned to an exact condition in this crystal", "method": {"name": "an optimally tuned hybrid, starting from the crystal as relaxed in r²SCAN+rVV10", "program": "Our DFT code; Quantum ESPRESSO 7.5 and the patched development version 8.0dev_s227 for the tuning; Wannier90 4.0.3", "run_in": "an optimally tuned hybrid with spin–orbit coupling", "in_general": "It is a PBE-based variant of Wing et al.'s hybrid (arXiv:2012.03278). Exact exchange has a share 1/ε∞ at long range. At short range it is tuned until removing an electron from a valence Wannier function costs its level's depth. Elements beyond Ni bring spin–orbit coupling. On 16 simple solids' measured cells, ours missed measured gaps by 0.13 eV on average, 0.4 at worst, allowing for omitted zero-point motion. Quantum ESPRESSO gives the energies, Wannier90 the function, pydefect the images' term and our DFT code the bands. Our own scripts find the share and the function's level and spread, and take spin–orbit coupling and off-mesh edges from a simpler hybrid.", "caveats": ["With r²SCAN's permittivity in place of a hybrid's, this version's gaps lay 0.1 eV under the published method's on average in 16 solids, and 0.3 eV under at most."]}, "notes": ["The crystal as relaxed in r²SCAN+rVV10 was calculated, with no atom moved, in a hybrid based on PBE whose share of exact exchange changes smoothly with the distance between electrons, from one value to another, and is half-way at 1.3 Å. That distance, set by a range parameter of 0.2 per bohr, is held fixed. Quantum ESPRESSO and Wannier90 tuned the share, and our DFT code gave the bands."], "caution": "Some of these results are doubtful; see the notes after them.", "structure": {"cell": {"a": 8.835, "b": 4.141, "c": 10.497}, "sites": [["Sb", "4c", 0.1154, 0.25, 0.1293], ["Se", "4c", 0.3357, 0.25, 0.4537], ["I", "4c", 0.015, 0.25, 0.6741]], "relaxed_in": "r²SCAN+rVV10", "starting_structure": "a measured one from the Crystallography Open Database"}, "values": {"band_gap_by_the_optimally_tuned_hybrid_in_eV": 2.03, "excess_of_the_least_direct_gap_over_the_band_gap_by_the_optimally_tuned_hybrid_in_eV": 0.07, "tuned_share_of_exact_exchange_at_short_range_in_%": 32.9, "spread_of_the_Wannier_function_that_it's_tuned_on_in_Å²": 2.91}, "notes_on_the_results": {"notes": ["At long range the share is 10.2%, the inverse of the electronic permittivity, which by perturbation theory in r²SCAN is 9.79, the mean of the principal values 7.12, 9.38 and 12.86. One share is a rough description of screening that differs so much by direction.", "The share at short range was tuned on a Wannier function of the topmost isolated valence bands (6 per formula unit). Of the functions nearest to I, which make up 55% of the levels near the valence top, it had the highest mean level in a first trial. Its centre is at I, and its spread is 2.91 Å². The functions nearest to Se make up 45%, and tuning on one of them could move the gap by a few tenths of an eV or more.", "In exact theory, taking an electron out of the highest filled level costs just that level's depth. A solid's bands are too spread out to show whether a hybrid obeys this, so it is asked of the function. In a cell of 36 atoms, with 0.21 eV added for the hole's periodic images, taking the electron out cost 0.15 eV more than the depth at a share of 24%, and within 0.01 eV of the depth at a share of 33%. A straight line through those gives the tuned share, 32.9%. An error of a tenth in the images' term would move that by 1.2 points.", "Band gap in the tuned hybrid, with spin–orbit coupling: 2.03 eV, indirect, from a point near k = (0, 0, 0.43) to a point near k = (0.33, 0, 0.41). At their nearest, the two edges' k-points lie 0.24 Å⁻¹ apart. The least direct gap is 2.10 eV, at a point near k = (0.27, 0, 0.36). Without the coupling the band gap is 2.22 eV. The change that the coupling makes was found on a coarser k-mesh. Here k is in the reciprocal axes of the conventional cell."]}, "run_times": {"this_calculation": ["Our DFT code, r²SCAN DFPT permittivity and Born charges with their ground state (12 atoms, 40 k-points, 1,152-point k-mesh for the field's response in a reduced basis): 4.6 min on 16 vCPUs (AMD EPYC).", "pydefect, image-charge correction: 2 s on 4 vCPUs (Intel Xeon).", "Our DFT code, PBE-based global hybrid single point with band energies, 2 runs (12 atoms): 2.0 min (32 k-points, bands at 7 k-points) and 2.1 min (8 k-points, bands at 10 k-points) on 16 vCPUs (AMD EPYC).", "Our DFT code, range-separated hybrid single point, 2 runs (12 atoms): 55 s (8 k-points) and 4.7 min (32 k-points) on 16 vCPUs (Intel Xeon).", "Our DFT code, r²SCAN+SOC single point with band energies (12 atoms, 16 k-points, with a search for the band edges over many further k-points): 12 min on 16 vCPUs (AMD EPYC).", "Our DFT code, PBE-based global hybrid+SOC single point with band energies (12 atoms, 8 k-points, bands at 4 k-points): 2.5 min on 32 vCPUs (AMD EPYC)."]}}